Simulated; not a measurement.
{"formula": "PdPt9In2", "space_group": "P4/mmm", "property": "optical response and colour of a metal", "method": {"name": "r²SCAN", "program": "dft", "known_error": "In our tests on 21 metals, its reflectance near 633 nm missed the measured one by 4 percentage points in the median, but by 19 to 28 in copper, TiN and AuAl₂, and in an earlier test by 38 in VN."}, "notes": ["The spectrum is that of independent particles, without local fields or spin–orbit coupling. The free electrons' damping isn't calculated, but taken as 0.1 eV. The transitions between bands are smeared by 0.1 eV, and their lifetimes, which would smooth peaks and dips, are left out.", "A reflectance is a flat surface's at normal incidence, and the colour is that of its mirror reflection in daylight. They and ε are means over polarisations. The film is free-standing and has that mean ε, and the sunlight is AM1.5G. The sphere is far smaller than the wavelength, and a value for a range is a mean over photon energy.", "The lowest plasmon is taken as the first energy at which ε₁ rises through zero with an ε₂ under 2, or under 5 if that zero is sharp. The strongest peak of energy loss can lie far higher. Over 8 eV ε₁ often grazes zero, so the plasmon can be many eV wide, and another zero could have counted. Its energy hasn't been tested against measurement."], "values": {"unscreened_plasma_energy_of_free_electrons_eV": 3.91, "least_unscreened_plasma_energy_over_polarisations_eV": 3.35, "polarisation_of_plasmon_and_onset": "across c", "lowest_plasmon_eV": 23.68, "interband_onset_eV": null, "reflectance_percent": {"450 nm": 58, "550 nm": 66, "633 nm": 68, "650 nm": 68}, "permittivity_at_633_nm": {"ε1": -13, "ε2": 25}, "interband_ε2": {"0.5 eV": 136, "0.75 eV": 75, "1 eV": 50, "1.25 eV": 42, "1.5 eV": 32, "2 eV": 24, "3 eV": 13, "5 eV": 5.2}, "plasmonic_quality_−ε1/ε2_at_633_nm": 0.52, "colour_CIELAB": {"L*": 85, "a*": -1, "b*": 6, "C*": 6}, "sunlight_absorbed_by_an_opaque_piece_percent": 31, "daylight_through_a_10_nm_film_percent": 20, "width_of_hyperbolic_range_eV": 0.0, "absorption_of_a_small_sphere_in_water_um2_per_um3": {"400 to 700 nm": 15, "700 to 1350 nm": 3.5}, "mean_interband_ε2_from_800_to_2500_nm": 60}, "structure": {"cell": {"a": 4.003, "c": 11.865}, "sites": [["Pd", "1a", 0, 0, 0], ["Pt", "1c", 0.5, 0.5, 0], ["Pt", "2e", 0, 0.5, 0.5], ["Pt", "2h", 0.5, 0.5, 0.3311], ["Pt", "4i", 0, 0.5, 0.1629], ["In", "2g", 0, 0, 0.3302]], "relaxed_in": "r²SCAN", "starting_structure": "a calculated one from the Alexandria database"}, "ground_state": {"method": "r²SCAN", "program": "dft", "energy_above_hull_meV_per_atom": 11, "magnetic_order": "none"}, "notes_on_the_results": {"notes": ["The free electrons' plasma energy is 3.91 eV (4.2 across c and 3.3 along c). The plasmon is given for light polarised across c, where the crystal conducts best. That polarisation's ε₁ first rises through zero at 5.19 eV, but with an ε₂ of 5.1 that is too damped to count as a plasmon. The lowest zero that is sharp, or has little loss, is the plasmon at 23.68 eV.", "Up to 8 eV, the mean ε₂ of the transitions between bands has a local peak of 6.2 at 6.4 eV. For light polarised across c, the ε₂ of the transitions between bands is already over 1 at 0.3 eV, the lowest energy that is looked at, so no onset is given. A clear window, in which it stays under 1 just above the plasmon, is looked for only where the plasmon lies under 5 eV.", "Between 0.5 and 5 eV, a small sphere of it in water absorbs with its most prominent peak at 4.60 eV, where its cross-section for each volume is 81 μm² per μm³ and ε is −2.1 + 5.7i for the polarisation that absorbs most. The sphere's plasmon needs ε₁ near −3.5 and a small ε₂.", "From 5.19 eV to 5.42 eV, ε₁ is negative for one polarisation and positive for another, and that is the widest of several such stretches. But to count as hyperbolic it has to be larger in size than ε₂ in both, and no such range is 0.05 eV wide. Within that stretch it comes nearest at 5.29 eV, where ε is 0.18 + 5.2i across c and −0.19 + 5.4i along c."]}, "run_times": {"this_property": ["r²SCAN single point with independent-particle optics (12 atoms, 324 k-points, 162-point k-mesh for the optics, 213 bands, k·p interpolation between the k-points): 2.8 min on 4 vCPUs (AMD EPYC)."]}}